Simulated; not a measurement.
{"formula": "Mn6ZnP4", "space_group": "P-6m2", "property": "orbital make-up of the electronic states", "method": {"name": "r²SCAN, with Löwdin's projections of the states", "program": "our DFT code", "known_error": "In our tests on 61 crystals, our DFT code and VASP agreed within 0.05 eV on a centre and 1 point on a share nine times in ten, but another choice of orbitals often changes a share by 10 to 60% of itself, and typically moves a centre by 0.1 eV, or by 0.3 for an early metal's d and 0.7 for a metal's p."}, "notes": ["Our DFT code projects the states on free atoms' orbitals, made orthogonal by Löwdin's method, and our own script averages over energy, so counts and shares are approximate.", "A shell's centre is the mean energy of the middle 80% of its filled states, over all its element's atoms, and its marks are the means around their 10% and 90% points. Its count includes its share of the bonds, so a formally empty shell has one too.", "In our tests against measurement (in arXiv:1505.05245 and arXiv:2007.11150), r²SCAN put the d states of Zn and Cd 1.6 to 3.2 eV too high.", "Energies are from the Fermi level, and states are counted down to −12 eV, or −17 for Zn 3d and P 3p. A shell may have gaps between its marks, so its centre is a mean and needn't be a level. Weight in a distant band can pull a mark far out, and the centre too.", "Densities of states are of both spins, and are converged to about 5%, except beside narrow peaks and in dips. Those at the Fermi level are averaged over about 0.1 eV, so beside a steep edge they take in its tail.", "The rest of the states lies in shells that aren't named, such as most elements' outer s, or in no orbital, as between the atoms. Most metals' empty p shells aren't projected on, so their neighbours' counts and shares take in part of that weight.", "The remaining notes are on the crystal's structure and ground state.", "r²SCAN can give a metal moments that are too large, or that the real one lacks, and can choose the wrong order.", "r²SCAN's large moments on Mn made several metals' volumes over 5% too large in our tests."], "caution": "The crystal's structure or ground state is in some doubt; see the notes after the results.", "values": {"filled_shells": {"Mn 3d": {"electrons_per_atom": 5.8, "centre_eV": -2.76, "lower_mark_eV": -5.2, "upper_mark_eV": -0.8}, "Zn 3d": {"electrons_per_atom": 10.0, "centre_eV": -7.64, "lower_mark_eV": -7.8, "upper_mark_eV": -7.1}, "P 3p": {"electrons_per_atom": 4.0, "centre_eV": -4.67, "lower_mark_eV": -7.0, "upper_mark_eV": -1.6}}, "states_at_the_fermi_level_per_eV_per_atom": 0.49, "mean_states_per_eV_per_atom_in_ranges_from_the_fermi_level": {"−1.5 to 0 eV": 0.61, "−0.3 to 0 eV": 0.43, "0 to 0.3 eV": 0.48, "0 to 1.5 eV": 0.61}, "shares_at_the_fermi_level_percent": {"Mn 3d": 75, "P 3p": 13, "the rest": 12}, "states_at_the_fermi_level_per_eV_per_atom_of_its_element": {"Mn 3d": 0.67, "Zn 3d": 0.01, "P 3p": 0.17}}, "structure": {"cell": {"a": 7.073, "c": 3.405}, "sites": [["Mn", "3j", 0.5395, 0.4605, 0], ["Mn", "3k", 0.1971, 0.8029, 0.5], ["Zn", "1a", 0, 0, 0], ["P", "1c", "1/3", "2/3", 0], ["P", "3k", 0.8223, 0.1777, 0.5]], "relaxed_in": "r²SCAN", "starting_structure": "a calculated one from the Alexandria database"}, "ground_state": {"method": "r²SCAN", "program": "our DFT code", "energy_above_hull_meV_per_atom": 63, "magnetic_order": "antiferromagnetic"}, "notes_on_the_results": {"notes": ["Within 1.5 eV of the Fermi level the density of states, per eV and atom and averaged over about 0.1 eV, is highest (0.87) at the upper end of that range. Within 1.5 eV of the Fermi level it is lowest (0.43) at −0.20 eV.", "The remaining notes are on the crystal's structure and ground state.", "A non-collinear magnetic order, of which none was calculated, is likely to be lower.", "In its magnetic order, a distortion strains the crystal by up to 0.3% and shifts atoms by up to 0.05 Å, which is averaged out in the structure that is given."]}, "run_times": {"this_property": ["Our DFT code, r²SCAN single point with density of states (22 atoms, 150 k-points, 1,140-point k-mesh for the density of states, spin-polarised): 3.8 min on 16 vCPUs (AMD EPYC)."]}}